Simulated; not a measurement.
{"formula": "BiPuO4", "space_group": "I4_1/amd", "property": "electric field gradients and quadrupole couplings", "method": {"name": "r²SCAN+U (U = 1 eV on Pu)", "program": "dft", "known_error": "In our tests on 74 crystals, none a known magnet or with a U, 83 quadrupole couplings lay typically 10% from the measured ones, but small ones can be far off, and in four salts with nearly degenerate d orbitals Fe's Mössbauer splittings were mostly 1.6 to 3 times too large."}, "notes": ["The gradients are for atoms at rest. Vzz is the tensor's principal value of largest size. A coupling is the size of eQVzz/h, for the isotope's tabulated quadrupole moment Q (Stone, IAEA, INDC(NDS)-0833, 2021, and for Bi arXiv:2503.19488). The gradients are calculated with harder PAW data than usual, which can change the gradients at elements other than Bi by about a tenth.", "Spin–orbit coupling is left out, which can move the gradients at and beside Bi and Pu. In our tests it moved some heavy elements' by next to nothing, and Bi's in Bi₂Se₃ by over half.", "The gradients are those of the magnetic state, whose order, uneven filling of the orbitals or slight distortion can give a site a gradient or an asymmetry that the structure's symmetry forbids. Where it makes a site's atoms differ, the largest is given. An NQR line leaves out the hyperfine field of that order, which would split it.", "The remaining notes are on the crystal's structure and ground state.", "r²SCAN+U can choose the wrong magnetic order, or give one to a crystal that really has none."], "caution": "Some of these results are doubtful; see the notes after them.", "values": {"sites": {"Bi": {"Vzz_1e21_V_per_m2": -0.35, "asymmetry": 0.0, "Vzz_axis": "along c", "isotope": "209Bi", "quadrupole_coupling_size_MHz": 3.58, "highest_NQR_line_MHz": 0.597}, "Pu": {"Vzz_1e21_V_per_m2": null}, "O": {"Vzz_1e21_V_per_m2": 1.49, "asymmetry": 0.54, "isotope": "17O", "quadrupole_coupling_size_MHz": 0.92, "highest_NQR_line_MHz": 0.263}}}, "structure": {"origin_choice": 2, "cell": {"a": 5.421, "c": 10.858}, "sites": [["Bi", "4a", 0, 0.75, 0.125], ["Pu", "4b", 0, 0.25, 0.375], ["O", "16f", 0.263, 0, 0]], "relaxed_in": "r²SCAN+U (U = 1 eV on Pu)", "starting_structure": "a calculated one, made by putting other elements into a structure from the Materials Project or the Crystallography Open Database and relaxing it with the learned potential PET-OMat"}, "ground_state": {"method": "r²SCAN+U", "program": "dft", "energy_above_hull_meV_per_atom": 69, "magnetic_order": "ferromagnetic"}, "notes_on_the_results": {"notes": ["In 10²¹ V/m², Vzz comes out as −4.35 (asymmetry 0.00) at Pu. That isn't given as a value, since the f shell may be partly filled, and this calculation can't be relied on for which of its orbitals are filled.", "By Löwdin's projections, Bi's p orbital along the axis of Vzz holds 0.51 electrons, and the two across it 0.50 each on average. These counts move charge from anions to cations, so they compare only between sites with like neighbours, and to about 0.03 electron. In our tests an imbalance of under 0.2 electron followed the gradient poorly.", "At O, a coarser mesh of k-points may change the gradient by up to a quarter, or by 0.04 × 10²¹ V/m² where it is small.", "The remaining notes are on the crystal's structure and ground state.", "The ground state's moments on plutonium are the spins alone, without the orbital moments that spin–orbit coupling brings. The real moments on plutonium, and their order, may be quite different, or they may vanish.", "The electrons with a U may settle in several states, and this is the lowest that a search found in this cell.", "The crystal comes out as a metal with its U, which suits insulators: a U favours moments, and an order of charges or orbitals that would open a gap can be missed."]}, "run_times": {"this_property": ["r²SCAN+U single point with electric field gradients, 2 runs (12 atoms, spin-polarised, 800 eV cutoff): 54 s (600 k-points) and 3.1 min (1,152 k-points) on 16 vCPUs (Intel Xeon).", "r²SCAN+U single point (12 atoms, 1,024 k-points, spin-polarised): 43 s on 16 vCPUs (Intel Xeon).", "Together these used 76 vCPU-minutes."]}}